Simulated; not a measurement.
{"formula": "MgTi2O4", "space_group": "I4_1/a", "property": "shifts of the vibrations at Γ with pressure", "method": {"name": "harmonic modes at Γ, from force constants by displacements in r²SCAN+U, in cells with 2% less and more volume, with the shape and atoms relaxed, in the same magnetic order", "program": "The DFT code, with our own scripts for the modes and their slopes", "known_error": "We haven't tested a magnet's slopes against measurement, but in 14 insulators without moments, half of 62 measured slopes, all under 10 cm⁻¹ per GPa, were met within 0.4."}, "notes": ["A Grüneisen parameter is −d ln ν/d ln V, and a slope is that times the frequency over the bulk modulus, both at zero pressure and 0 K.", "In our tests, two codes' Grüneisen parameters differed by up to 0.15 for lines above 170 cm⁻¹, and mostly by up to 0.4 for those from 90 to 150, and none under 90 was compared. For a line near 90 cm⁻¹ that pressure softens fast, they were −5.9 and −4.4.", "Polar modes are taken at their transverse frequencies.", "The magnetic order lowers the symmetry, and so splits some lines. Their means are given.", "The remaining notes are on the crystal's structure and ground state.", "r²SCAN+U can choose the wrong magnetic order, or give one to a crystal that really has none.", "A U can give moments to a compound with one d electron that really has none, as it does the metal SrVO₃, and VO₂, whose ions really pair.", "With a U, an order of the d orbitals can distort a crystal far more than it really does."], "structure": {"origin_choice": 2, "cell": {"a": 6.039, "c": 8.625}, "sites": [["Mg", "4a", 0, 0.25, 0.125], ["Ti", "8d", 0, 0, 0.5], ["O", "16f", 0.0117, 0.0211, 0.7442]], "relaxed_in": "r²SCAN+U (U = 1.4 eV on Ti)", "starting_structure": "a calculated one from the Materials Project"}, "values": {"highest_mode_slope_cm-1_per_GPa": 4.6, "highest_mode_gruneisen_parameter": 1.18, "least_gruneisen_parameter_of_modes_from_50_cm-1": -0.86, "modes": [{"frequency_cm-1": 154, "symmetry": "Bu", "allowed_in": "neither Raman nor infrared", "gruneisen_parameter": -0.4, "slope_cm-1_per_GPa": -0.4, "kinetic_energy_and_motion": "Ti 85%"}, {"frequency_cm-1": 171, "symmetry": "Eu", "allowed_in": "infrared", "gruneisen_parameter": 0.02, "slope_cm-1_per_GPa": 0.0, "kinetic_energy_and_motion": "Ti 84%, O 16%"}, {"frequency_cm-1": 200, "symmetry": "Eu", "allowed_in": "infrared", "gruneisen_parameter": -0.86, "slope_cm-1_per_GPa": -1.1, "kinetic_energy_and_motion": "Ti 53%, O 24%, Mg 23%"}, {"frequency_cm-1": 234, "symmetry": "Au", "allowed_in": "infrared", "gruneisen_parameter": 0.74, "slope_cm-1_per_GPa": 1.1, "kinetic_energy_and_motion": "Ti 87%"}, {"frequency_cm-1": 266, "symmetry": "Au", "allowed_in": "infrared", "gruneisen_parameter": 0.38, "slope_cm-1_per_GPa": 0.6, "kinetic_energy_and_motion": "Ti 49%, Mg 37%"}, {"frequency_cm-1": 274, "symmetry": "Bu", "allowed_in": "neither Raman nor infrared", "gruneisen_parameter": 1.01, "slope_cm-1_per_GPa": 1.7, "kinetic_energy_and_motion": "Ti 98%"}, {"frequency_cm-1": 285, "symmetry": "Bg", "allowed_in": "Raman", "gruneisen_parameter": 0.85, "slope_cm-1_per_GPa": 1.5, "kinetic_energy_and_motion": "Mg 73%, O 27%"}, {"frequency_cm-1": 298, "symmetry": "Eg", "allowed_in": "Raman", "gruneisen_parameter": 1.02, "slope_cm-1_per_GPa": 1.9, "kinetic_energy_and_motion": "Mg 74%, O 26%"}, {"frequency_cm-1": 365, "symmetry": "Eu", "allowed_in": "infrared", "gruneisen_parameter": 1.77, "slope_cm-1_per_GPa": 4.0, "kinetic_energy_and_motion": "O 70%, Ti 30%; stretches Ti–O"}, {"frequency_cm-1": 371, "symmetry": "Ag", "allowed_in": "Raman", "gruneisen_parameter": 1.27, "slope_cm-1_per_GPa": 2.9, "kinetic_energy_and_motion": "O 100%; stretches Ti–O"}, {"frequency_cm-1": 379, "symmetry": "Eg", "allowed_in": "Raman", "gruneisen_parameter": 1.13, "slope_cm-1_per_GPa": 2.6, "kinetic_energy_and_motion": "O 96%; stretches Ti–O"}, {"frequency_cm-1": 382, "symmetry": "Eu", "allowed_in": "infrared", "gruneisen_parameter": 1.71, "slope_cm-1_per_GPa": 4.0, "kinetic_energy_and_motion": "O 66%, Ti 22%; stretches Ti–O"}, {"frequency_cm-1": 384, "symmetry": "Bg", "allowed_in": "Raman", "gruneisen_parameter": 1.03, "slope_cm-1_per_GPa": 2.4, "kinetic_energy_and_motion": "O 100%; stretches Ti–O"}, {"frequency_cm-1": 391, "symmetry": "Ag", "allowed_in": "Raman", "gruneisen_parameter": 1.2, "slope_cm-1_per_GPa": 2.9, "kinetic_energy_and_motion": "O 100%; stretches Ti–O"}, {"frequency_cm-1": 398, "symmetry": "Au", "allowed_in": "infrared", "gruneisen_parameter": 1.64, "slope_cm-1_per_GPa": 4.0, "kinetic_energy_and_motion": "O 65%, Ti 33%; stretches Ti–O"}, {"frequency_cm-1": 407, "symmetry": "Bu", "allowed_in": "neither Raman nor infrared", "gruneisen_parameter": 1.29, "slope_cm-1_per_GPa": 3.2, "kinetic_energy_and_motion": "O 84%, Ti 16%; stretches Ti–O"}, {"frequency_cm-1": 407, "symmetry": "Eu", "allowed_in": "infrared", "gruneisen_parameter": 1.48, "slope_cm-1_per_GPa": 3.7, "kinetic_energy_and_motion": "Mg 46%, Ti 37%, O 17%"}, {"frequency_cm-1": 426, "symmetry": "Bu", "allowed_in": "neither Raman nor infrared", "gruneisen_parameter": 0.39, "slope_cm-1_per_GPa": 1.0, "kinetic_energy_and_motion": "Ti 70%, O 30%"}, {"frequency_cm-1": 431, "symmetry": "Au", "allowed_in": "infrared", "gruneisen_parameter": 1.43, "slope_cm-1_per_GPa": 3.8, "kinetic_energy_and_motion": "Ti 52%, Mg 33%"}, {"frequency_cm-1": 453, "symmetry": "Bu", "allowed_in": "neither Raman nor infrared", "gruneisen_parameter": 0.89, "slope_cm-1_per_GPa": 2.5, "kinetic_energy_and_motion": "O 83%, Ti 17%; stretches Ti–O"}, {"frequency_cm-1": 467, "symmetry": "Au", "allowed_in": "infrared", "gruneisen_parameter": 1.12, "slope_cm-1_per_GPa": 3.2, "kinetic_energy_and_motion": "O 95%; stretches Ti–O"}, {"frequency_cm-1": 476, "symmetry": "Bg", "allowed_in": "Raman", "gruneisen_parameter": 1.34, "slope_cm-1_per_GPa": 3.9, "kinetic_energy_and_motion": "O 78%, Mg 22%"}, {"frequency_cm-1": 507, "symmetry": "Eg", "allowed_in": "Raman", "gruneisen_parameter": 1.8, "slope_cm-1_per_GPa": 5.6, "kinetic_energy_and_motion": "O 82%, Mg 18%; stretches Mg–O and Ti–O"}, {"frequency_cm-1": 565, "symmetry": "Eu", "allowed_in": "infrared", "gruneisen_parameter": 1.93, "slope_cm-1_per_GPa": 6.7, "kinetic_energy_and_motion": "O 74%, Ti 23%; stretches Ti–O and Mg–O"}, {"frequency_cm-1": 566, "symmetry": "Eg", "allowed_in": "Raman", "gruneisen_parameter": 1.19, "slope_cm-1_per_GPa": 4.1, "kinetic_energy_and_motion": "O 96%"}, {"frequency_cm-1": 572, "symmetry": "Bg", "allowed_in": "Raman", "gruneisen_parameter": 1.35, "slope_cm-1_per_GPa": 4.8, "kinetic_energy_and_motion": "O 94%"}, {"frequency_cm-1": 584, "symmetry": "Au", "allowed_in": "infrared", "gruneisen_parameter": 1.79, "slope_cm-1_per_GPa": 6.4, "kinetic_energy_and_motion": "O 73%, Ti 24%; stretches Ti–O"}, {"frequency_cm-1": 602, "symmetry": "Bu", "allowed_in": "neither Raman nor infrared", "gruneisen_parameter": 1.55, "slope_cm-1_per_GPa": 5.8, "kinetic_energy_and_motion": "O 87%; stretches Ti–O"}, {"frequency_cm-1": 633, "symmetry": "Ag", "allowed_in": "Raman", "gruneisen_parameter": 1.18, "slope_cm-1_per_GPa": 4.6, "kinetic_energy_and_motion": "O 100%"}], "bulk_modulus_GPa": 162, "percent_change_of_axes_for_1_percent_of_volume": {"a": 0.29, "c": 0.42}}, "ground_state": {"method": "r²SCAN+U", "program": "dft", "energy_above_hull_meV_per_atom": 0, "magnetic_order": "antiferromagnetic"}, "notes_on_the_results": {"notes": ["A separate calculation of its harmonic spectrum, by frozen waves, found no imaginary mode at its own wavevectors.", "The remaining notes are on the crystal's structure and ground state.", "The crystal's relaxation began in space group Fd-3m with 14 atoms in the primitive cell, and didn't keep that symmetry."]}, "run_times": {"this_property": ["r²SCAN+U relaxation in a fixed cell, 9 runs (28 atoms, 108 k-points, spin-polarised): from 29 s (2 steps) to 2.5 min (5 steps) on 16 vCPUs (AMD EPYC), summing to 15 min.", "r²SCAN+U finite-difference Γ-point phonons with their ground state, 3 runs (28 atoms, 72 k-points, spin-polarised): 2.3 to 3.9 h each on 16 vCPUs (AMD EPYC), summing to 9.8 h.", "Together these used 161 vCPU-hours."]}}